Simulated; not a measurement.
{"formula": "Li2MgSiO4", "space_group": "P2_1/c", "property": "lattice thermal conductivity", "of": {"temperature_K": 600}, "method": {"name": "the phonons' Boltzmann equation with three-phonon, four-phonon and isotope scattering, and wave-like tunnelling between branches, on forces from r²SCAN", "program": "The DFT code, phono3py 4.13 and FourPhonon 1.3, with our own scripts for the force constants", "known_error": "In our test of r²SCAN near 300 K on 44 crystals that are bonded in three dimensions, it lay typically 13% above single crystals' measured values and 50% above polycrystals', and one in ten was off by a factor of 2."}, "notes": ["The conductivity is a mean over directions, for the perfect lattice as it is at 0 K, whether or not that survives to this temperature.", "The force constants were fitted to the forces in 70 randomly displaced supercells, with Born charges found by perturbation theory with r²SCAN.", "The strongest bonds set the cubic forces' share, which says little of a loosely held atom.", "The carriers' medians are weighted by the heat that each mode carries, and that of the free path needn't be the product of the other two. These medians follow whichever modes still carry the heat, so more scattering can raise them.", "Branches are counted from the lowest at each wavevector.", "The phonons' mesh has 135 wavevectors, and a listed mode's share of the heat is that of all its equivalent wavevectors together. The modes nearest Γ also stand for the longer waves that the mesh misses, so their shares, and those of the lowest frequencies, depend on the mesh.", "Tunnelling between branches is in the conductivity, and is left out of the shares of the heat and of the medians.", "An element's sites are numbered in the order in which the structure lists them.", "Wavevectors q are in the reciprocal axes of the conventional cell.", "The remaining notes are on the crystal's structure and ground state.", "The gap in r²SCAN is typically 20 to 30% too narrow, by our tests."], "values": {"conductivity_W_per_m_K": 5.3, "conductivity_by_axis_W_per_m_K": {"a": 5.5, "b": 4.9, "c": 5.4}, "principal_conductivities_W_per_m_K": [4.9, 5.4, 5.6], "isotopically_pure_conductivity_W_per_m_K": 5.3, "conductivity_in_100_nm_grains_W_per_m_K": 4.2, "conductivity_by_axis_within_one_100_nm_grain_W_per_m_K": {"a": 4.4, "b": 3.9, "c": 4.3}, "frequency_below_which_heat_is_carried_in_100_nm_grains_cm-1": {"50%": 99, "90%": 237}, "percent_of_heat_by_the_lowest_three_branches_in_100_nm_grains": 61, "lattice_thermal_diffusivity_mm2_per_s": 1.5, "isochoric_heat_capacity_MJ_per_m3_K": 3.51, "heat_carriers": {"median_free_path_nm": 21, "median_speed_km_per_s": 4.2, "median_lifetime_ps": 4.8, "percent_of_heat_capacity_that_carries_half_the_heat": 0.59}, "frequency_below_which_heat_is_carried_cm-1": {"50%": 84, "90%": 202}, "percent_of_heat_by_frequency_cm-1": {"0 to 50": 19, "50 to 100": 41, "100 to 150": 23, "150 to 200": 7, "200 to 250": 3, "250 to 300": 1, "300 to 350": 1, "over 350": 5}, "percent_of_heat_by_branch": {"1": 25, "2": 32, "3": 12, "4": 5, "5": 8, "6": 1, "7 to 96": 17}, "modes_that_carry_the_most_heat": [{"branch": 1, "at": "q = (0, 1/3, 0)", "equivalent_wavevectors": 2, "frequency_cm-1": 45, "speed_km_per_s": 4.1, "lifetime_ps": 25, "percent_of_heat": 4.0}, {"branch": 1, "at": "q = (0, 0, 1/5)", "equivalent_wavevectors": 2, "frequency_cm-1": 49, "speed_km_per_s": 4.7, "lifetime_ps": 21, "percent_of_heat": 3.5}, {"branch": 2, "at": "q = (0, 0, 1/5)", "equivalent_wavevectors": 2, "frequency_cm-1": 53, "speed_km_per_s": 4.9, "lifetime_ps": 18, "percent_of_heat": 3.3}, {"branch": 2, "at": "q = (1/9, 1/3, −1/5)", "equivalent_wavevectors": 4, "frequency_cm-1": 59, "speed_km_per_s": 4.4, "lifetime_ps": 10, "percent_of_heat": 2.7}, {"branch": 3, "at": "q = (1/9, 0, 0)", "equivalent_wavevectors": 2, "frequency_cm-1": 75, "speed_km_per_s": 7.7, "lifetime_ps": 6.2, "percent_of_heat": 2.7}, {"branch": 2, "at": "q = (1/9, 0, 0)", "equivalent_wavevectors": 2, "frequency_cm-1": 43, "speed_km_per_s": 4.5, "lifetime_ps": 18, "percent_of_heat": 2.7}, {"branch": 2, "at": "q = (1/9, 0, −1/5)", "equivalent_wavevectors": 2, "frequency_cm-1": 40, "speed_km_per_s": 4.5, "lifetime_ps": 19, "percent_of_heat": 2.7}, {"branch": 2, "at": "q = (0, 1/3, 0)", "equivalent_wavevectors": 2, "frequency_cm-1": 47, "speed_km_per_s": 4.5, "lifetime_ps": 13, "percent_of_heat": 2.6}], "heat_capacity_weighted_anharmonic_linewidth_percent_of_frequency": 3.8, "cubic_forces_at_classical_thermal_displacements_percent_of_harmonic": 21, "four_phonon_percent_of_heat_carrying_phonons_scattering": 10, "tunnelling_percent_of_conductivity": 19}, "structure": {"cell": {"a": 4.982, "b": 10.675, "c": 7.974, "beta": 128.15}, "sites": [["Li", "4e", 0.0343, 0.0742, 0.2373], ["Li", "4e", 0.1884, 0.1621, 0.9969], ["Mg", "4e", 0.3089, 0.6652, 0.0005], ["Si", "4e", 0.4357, 0.0866, 0.749], ["O", "4e", 0.1054, 0.0902, 0.7473], ["O", "4e", 0.2455, 0.6605, 0.5391], ["O", "4e", 0.329, 0.1593, 0.5336], ["O", "4e", 0.4566, 0.0579, 0.2489]], "relaxed_in": "r²SCAN", "starting_structure": "a measured one from the Crystallography Open Database"}, "ground_state": {"method": "r²SCAN", "program": "dft", "energy_above_hull_meV_per_atom": 0, "magnetic_order": "none"}, "notes_on_the_results": {"notes": ["The direction of the lowest principal value lies along b.", "The conductivity would be 10% higher without four-phonon scattering, and unchanged in the relaxation-time approximation.", "Our own correction for the longest sound waves, which phono3py's mesh samples poorly, gives 16% of the conductivity.", "The grains' walls are taken to scatter every phonon. The conductivity in grains includes 1.0 W/(m K) of tunnelling, which was calculated again with the walls' scattering added to the modes' widths. The values by axis within one grain include tunnelling.", "Tunnelling isn't calculated again for the mean values without four-phonon scattering and with one isotope of each element, but is held at 1.0 W/(m K).", "By the fitted force constants, the lowest optical mode at Γ is 102 cm⁻¹, with 52% of its kinetic energy on O (15% on O3 and 14% on O2), 23% on Si, 15% on Mg and 10% on Li; and the lowest mode of the waves that double the cell, at q = (0, 1/2, 0), is 65 cm⁻¹, with 50% of its kinetic energy on O (13% on O3 and 12% on O2), 22% on Si, 18% on Mg and 10% on Li. A mode can be low because its atoms are heavy, so these shares needn't show which atom is held most loosely.", "A separate calculation of its harmonic spectrum, by frozen waves, found no imaginary mode at its own wavevectors."]}, "run_times": {"this_property": ["Drawing of randomly displaced supercells: 3 s on 4 vCPUs (AMD EPYC).", "r²SCAN single point, 66 runs: from 7 s (160 atoms, 1 k-point) to 29 s (160 atoms, 2 k-points) on 16 vCPUs, summing to 13 min.", "r²SCAN single point, 8 runs: from 12 s (96 atoms, 2 k-points) to 17 s (128 atoms, 1 k-point) on 4 vCPUs (AMD EPYC), summing to 2.0 min.", "r²SCAN DFPT permittivity and Born charges with their ground state (32 atoms, 36 k-points, further k-points of its own for the field's response): 23 s on 16 vCPUs (AMD EPYC).", "phono3py and FourPhonon, phonon Boltzmann transport with three-phonon scattering and randomly sampled four-phonon processes, after a fit of force constants to given forces (32 atoms, 135 three-phonon q-points): 6.6 min on 16 vCPUs (AMD EPYC).", "Together these used 5.6 vCPU-hours."]}}